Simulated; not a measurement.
{"formula": "C3H8O6P2Zn", "space_group": "P2_1/c", "property": "refractive index and optical absorption", "method": {"name": "r²SCAN+rVV10 by independent particles, moved to HSE06's gap, without excitons, local fields, phonons or spin–orbit coupling", "program": "dft", "known_error": "In our tests on 54 crystals with direct gaps over 1.2 eV, it missed the refractive index measured below the gap by 3% on average, while Abbe numbers were about a quarter too high, and absorption near the edge was often only half the measured."}, "notes": ["Local fields would lower the index and the absorption most for light polarised perpendicular to its layers. In our tests on four layered semiconductors, that index less the one within the layers was 0.2 to 0.6 too high, so a large birefringence may be half the real one, and a small one many times too small or of the wrong sign.", "The onsets share the error of HSE06's gap. In our tests on 19 crystals other than halides to which it gave over 6 eV, HSE06 missed the measured gap, mostly an edge of absorption, by 0.65 eV on average, and was usually too narrow.", "The remaining notes are on the crystal's structure and ground state.", "The gap in r²SCAN+rVV10 is typically 20 to 30% too narrow, by our tests."], "values": {"refractive_index_at_long_wavelengths": 1.6, "electronic_permittivity": 2.56, "refractive_index_at_589_nm": 1.61, "refractive_index_at_589_nm_by_polarisation": {"along b": 1.61, "at 52° from c": 1.61, "at 27° from a": 1.62}, "birefringence_at_long_wavelengths": 0.01, "birefringence_at_589_nm": 0.011, "abbe_number": 73, "onset_of_direct_absorption_at_1_per_μm_eV": 7.18, "onset_above_band_gap_eV": 0.11, "onset_of_direct_absorption_at_10_per_μm_eV": 8.08, "direct_absorption_at_589_nm_per_μm": 0, "efficiency_of_an_ideal_solar_cell_0.5_μm_thick_by_direct_absorption_percent": 0.0}, "structure": {"cell": {"a": 8.584, "b": 4.99, "c": 19.429, "beta": 114.15}, "sites": [["Zn", "4e", 0.1257, 0.0798, 0.1906], ["H", "4e", 0.1102, 0.1566, 0.5182], ["H", "4e", 0.1246, 0.7039, 0.4657], ["H", "4e", 0.1319, 0.1127, 0.3884], ["H", "4e", 0.3323, 0.1858, 0.5549], ["H", "4e", 0.3477, 0.7086, 0.5091], ["H", "4e", 0.355, 0.1139, 0.4336], ["H", "4e", 0.4632, 0.0249, 0.8615], ["H", "4e", 0.4661, 0.1013, 0.3121], ["C", "4e", 0.2286, 0.0405, 0.5412], ["C", "4e", 0.2354, 0.6625, 0.9834], ["C", "4e", 0.2431, 0.5176, 0.9156], ["P", "4e", 0.2534, 0.7332, 0.8441], ["P", "4e", 0.2502, 0.6086, 0.1286], ["O", "4e", 0.0962, 0.5932, 0.3088], ["O", "4e", 0.1276, 0.6574, 0.6115], ["O", "4e", 0.2379, 0.0989, 0.6825], ["O", "4e", 0.2896, 0.5641, 0.7865], ["O", "4e", 0.4161, 0.5916, 0.3896], ["O", "4e", 0.438, 0.7332, 0.1655]], "relaxed_in": "r²SCAN+rVV10", "starting_structure": "a measured one from the Crystallography Open Database"}, "ground_state": {"method": "r²SCAN+rVV10", "program": "dft", "energy_above_hull_meV_per_atom": 41, "magnetic_order": "none"}, "notes_on_the_results": {"notes": ["Every transition is moved up by 1.26 eV, which makes the least direct gap 7.07 eV, as in HSE06. That is also its band gap.", "The transition across r²SCAN+rVV10's least direct gap, at Γ, is weak: its Kane energy 2|p|²/m is 0.94 eV, as a mean over polarisations. The first transition at that point whose mean Kane energy is 1 eV or more lies 0.71 eV higher.", "Some polarisation reaches 1 per μm at 7.09 eV, and at 7.55 eV all of them do, a spread of 0.47 eV. The first polarisation lies along c and the last nearly perpendicular to the bc plane, 86° apart.", "Up to 14 eV, the mean ε₂, smoothed by 0.1 eV, has a peak of 0.91 at 8.7 eV."]}, "run_times": {"this_property": ["HSE06 single point with band energies (80 atoms, 8 k-points, bands at 4 k-points): 33 s on 32 vCPUs (AMD EPYC).", "r²SCAN+rVV10 single point with independent-particle optics (80 atoms, 24 k-points, 355 bands, k·p interpolation between the k-points): 97 s on 16 vCPUs (AMD EPYC).", "r²SCAN+rVV10 single point with independent-particle optics (80 atoms, 24 k-points, 1 k-point for the optics, 137 empty bands): 66 s on 16 vCPUs (AMD EPYC).", "Together these used 61 vCPU-minutes."]}}